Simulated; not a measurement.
{"formula": "ScCoRuSi", "space_group": "F-43m", "property": "optical response and colour of a metal", "method": {"name": "r²SCAN", "program": "dft", "known_error": "In our tests on 21 metals, its reflectance near 633 nm missed the measured one by 4 percentage points in the median, but by 19 to 28 in copper, TiN and AuAl₂, and in an earlier test by 38 in VN."}, "notes": ["The spectrum is that of independent particles, without local fields or spin–orbit coupling. The free electrons' damping isn't calculated, but taken as 0.1 eV. The transitions between bands are smeared by 0.1 eV, and their lifetimes, which would smooth peaks and dips, are left out.", "A reflectance is a flat surface's at normal incidence, and the colour is that of its mirror reflection in daylight. They and ε are means over polarisations. The film is free-standing and has that mean ε, and the sunlight is AM1.5G. The sphere is far smaller than the wavelength, and a value for a range is a mean over photon energy. The dip is the lowest clear local minimum from 390 to 750 nm, and its place is only rough.", "The remaining notes are on the crystal's structure and ground state.", "r²SCAN puts the magnetic metals Cr, Fe and Co too low in energy beside many of their compounds, so one that has been made can seem unstable, most of all where that element is among its competing phases."], "caution": "Some of these results are doubtful; see the notes after them.", "values": {"unscreened_plasma_energy_of_free_electrons_eV": null, "lowest_plasmon_eV": null, "interband_onset_eV": null, "reflectance_percent": {"450 nm": 44, "550 nm": 40, "633 nm": 53, "650 nm": 54}, "permittivity_at_633_nm": {"ε1": 2.5, "ε2": 21}, "dip_in_reflectance": {"wavelength_nm": 520, "reflectance_percent": 39}, "interband_ε2": {"0.5 eV": 19, "0.75 eV": 18, "1 eV": 34, "1.25 eV": 32, "1.5 eV": 30, "2 eV": 19, "3 eV": 19, "5 eV": 17}, "colour_CIELAB": {"L*": 72, "a*": 10, "b*": 0, "C*": 10}, "sunlight_absorbed_by_an_opaque_piece_percent": 49, "daylight_through_a_10_nm_film_percent": 31, "absorption_of_a_small_sphere_in_water_um2_per_um3": {"400 to 700 nm": 11, "700 to 1350 nm": 3.4}, "mean_interband_ε2_from_800_to_2500_nm": 27}, "structure": {"cell": {"a": 5.945}, "sites": [["Sc", "4a", 0, 0, 0], ["Co", "4c", 0.25, 0.25, 0.25], ["Ru", "4d", 0.75, 0.75, 0.75], ["Si", "4b", 0.5, 0.5, 0.5]], "relaxed_in": "r²SCAN", "starting_structure": "a calculated one from the Open Quantum Materials Database"}, "ground_state": {"method": "r²SCAN", "program": "dft", "energy_above_hull_meV_per_atom": 99, "magnetic_order": "none"}, "notes_on_the_results": {"notes": ["In this method it is a semimetal, whose few free carriers depend on how the Fermi level is smeared. Their plasma energy comes out about 1.1 eV, which is too rough to count as a value, and the plasmon gets none either.", "Up to 8 eV, the mean ε₂ of the transitions between bands has local peaks of 33 at 1.1 eV, 19 at 3.0 eV and 18 at 4.8 eV. It is already over 1 at 0.3 eV, the lowest energy that is looked at, so no onset is given.", "Between 0.5 and 5 eV, a small sphere of it in water absorbs with its most prominent peak at 3.40 eV, where its cross-section for each volume is 21 μm² per μm³ and ε is 3.8 + 13i. By 5 eV that cross-section has risen further, to 32. The sphere's plasmon needs ε₁ near −3.5 and a small ε₂.", "The remaining notes are on the crystal's structure and ground state.", "The ground state's bands, in r²SCAN, touch or overlap only slightly, and that functional can close a real gap."]}, "run_times": {"this_property": ["r²SCAN single point with independent-particle optics (4 atoms, 10×10×10 k-mesh, 57 bands, k·p interpolation between the k-points): 25 s on 4 vCPUs (AMD EPYC)."]}}